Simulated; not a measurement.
{"formula": "BaCe4S8", "space_group": "C2/m", "property": "band gap", "method": {"name": "HSE06, without phonons or spin–orbit coupling", "program": "dft", "known_error": "We have no test on such magnets, and in our tests on 44 magnetic insulators of 3d metals HSE06 missed the measured gap by 0.7 eV on average."}, "notes": ["Whether the gap is direct is judged in the zone of the magnetic cell, which is 4 times as large as the crystal's primitive cell and folds its bands.", "The remaining notes are on the crystal's structure and ground state.", "r²SCAN leaves the 4f electron of trivalent Ce at the Fermi level, which can make an insulator a metal. A partly filled 4f shell has several states in r²SCAN, and a calculation can end in one that is up to 0.1 eV per atom above the lowest.", "r²SCAN+rVV10 can give a metal moments that are too large, or that the real one lacks, and can choose the wrong order."], "caution": "The crystal's structure or ground state is in some doubt; see the notes after the results.", "structure": {"cell": {"a": 14.277, "b": 8.279, "c": 10.03, "beta": 133.62}, "sites": [["Ba", "2a", 0, 0, 0], ["Ce", "4h", 0, 0.2545, 0.5], ["Ce", "4i", 0.2774, 0, 0.5532], ["S", "4i", 0.0072, 0, 0.3243], ["S", "4i", 0.4738, 0, 0.2895], ["S", "8j", 0.2365, 0.2269, 0.3048]], "relaxed_in": "r²SCAN+rVV10", "starting_structure": "a calculated one from the Alexandria database"}, "values": {"band_gap_eV": 1.03, "gap_type": "direct", "least_direct_gap_eV": 1.03, "sizes_of_the_largest_moments_within_atomic_spheres_μB": {"Ce": 0.97}}, "ground_state": {"method": "r²SCAN+rVV10", "program": "dft", "energy_above_hull_meV_per_atom": 141, "band_gap_eV": 0.0, "magnetic_order": "antiferromagnetic", "kind_of_order_is_decided_in_this_method": false}, "notes_on_the_results": {"notes": ["The structure was relaxed as a metal's, since r²SCAN+rVV10 leaves it no gap.", "The remaining notes are on the crystal's structure and ground state.", "The magnetic order is undecided, since the lowest states are too close to rank with confidence."]}, "run_times": {"this_property": ["HSE06 single point with band energies, with its SCF unconverged, 2 runs (52 atoms, 4 k-points, spin-polarised): 6.9 min (bands at 3 k-points) and 10 min (bands at 5 k-points) on 32 vCPUs (Intel Xeon).", "HSE06 single point with band energies, 2 runs (52 atoms, 4 k-points, spin-polarised): 2.3 h (bands at 3 k-points) and 2.7 h (bands at 5 k-points) on 32 vCPUs (Intel Xeon).", "Together these used 169 vCPU-hours."]}}